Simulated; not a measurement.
{"formula": "PbSnTe2", "space_group": "R3m", "property": "point defect", "of": {"defect": "Bi on Pb's site"}, "method": {"name": "DD-RSH-CAM supercell at one k-point, with the atoms held where r²SCAN+rVV10 left them after a search in PBEsol, and corrected for its size", "program": "VASP 6.6.1, with our DFT code for the band gap and the permittivities, our DFT code for the step to the valence-band top, and pydefect 0.10.1 for the correction", "known_error": "Seventeen donors' levels were 0.19 eV from measured ones on average, but the six deeper than 0.1 eV were 0.4 off and the worst 1.7. Any check of this hybrid's levels against measurement, here or in the notes, used r²SCAN's step from the supercell's highest filled level to the valence-band top. None was repeated with the hybrid's own step, which is used here. That step is calculated in our DFT code, and is taken to be the same in VASP."}, "notes": ["Charges from +1 to −1 were calculated, in a supercell of 48 atoms whose images lie 12.2 Å apart. There, at one mean-value k-point, away from Γ, VASP relaxed eleven defect structures with PBEsol, and then, with r²SCAN+rVV10, the best at each charge that the defect held. A relaxation stops, often at its first step in the second functional, once it is predicted to gain under 4 meV more in the first or 8 meV in the second, and that gain is counted. One that runs out of steps may have up to 50 meV left. The size correction (after Kumagai and Oba) uses a static permittivity of 37 to 45 by axis.", "Spin–orbit coupling is left out, and could move a level in the 6p shell of Bi by half an eV or more, though hardly one in its 6s shell.", "Only the nearest neighbours are listed, so longer bonds may be left out.", "The remaining notes are on the crystal's structure and ground state.", "Without spin–orbit coupling, the gap in r²SCAN+rVV10 of a compound of Pb, Bi or Po can be far wider than the real one, as it is in PbTe and Bi₂Te₃.", "With spin–orbit coupling a gap in r²SCAN+rVV10 is usually too narrow, so it needn't be nearer the real one than the gap without."], "caution": "Some of these results are doubtful; see the notes after them.", "structure": {"cell": {"a": 4.42, "c": 24.235}, "sites": [["Pb", "3a", 0, 0, 0], ["Sn", "3a", 0, 0, 0.172], ["Te", "3a", 0, 0, 0.5937], ["Te", "3a", 0, 0, 0.7713]], "relaxed_in": "r²SCAN+rVV10", "starting_structure": "a calculated one from the Alexandria database"}, "values": {"host_band_gap_eV": 0.43, "stable_charges": [1, -1], "further_charges_may_be_stable": true, "transition_levels": [{"charges": "+1/-1", "above_valence_band_eV": 0.03, "below_conduction_band_eV": 0.39}]}, "ground_state": {"method": "r²SCAN+rVV10", "program": "our DFT code", "energy_above_hull_meV_per_atom": 58, "magnetic_order": "none"}, "notes_on_the_results": {"notes": ["VASP then ran DD-RSH-CAM on two of the defect's structures and on the perfect cell, with the atoms held. Those are the states that were stable in r²SCAN or might become so, and the hybrid hasn't tested any other charge. The valence-band top is the perfect cell's highest level, moved by DD-RSH-CAM's own step from its k-point to the true top, and the gap of 0.4 eV is DD-RSH-CAM's by our DFT code. Spin–orbit coupling is left out, and may narrow that gap by up to about 1 eV. The step from the perfect cell's highest filled level to the valence-band top is 0.06 eV, by two DD-RSH-CAM runs in our DFT code on r²SCAN+rVV10's structures: the perfect supercell at its one k-point, and the crystal's own cell on a k-mesh. Having only one k-point shifts that level, usually downwards through the exact exchange, and counting the step from it cancels that error. DD-RSH-CAM's share of exact exchange falls from 100% at short range to 5% at long range, which is the inverse of the crystal's electronic permittivity, and is half way between at 0.4 Å.", "As the Fermi level rises through the gap, the defect's charge goes from +1 to −1. (+1/−1) lies 0.03 eV above the valence-band top and 0.39 eV below the conduction-band bottom. It takes more than one electron at once, but there the charge 0 lies 0.03 eV higher by a hydrogen-like estimate, so near that a negative U isn't shown.", "Counting from the valence-band top, the study from r²SCAN+rVV10's energies, in HSE06's gap of 0.5 eV, has (+1/−1) at 0.09 eV. That puts (+1/−1) 0.43 eV below HSE06's conduction-band bottom.", "At a charge of +1, it has 6 Te at 2.99 to 3.74 Å, where Pb had 6 Te at 3.10 to 3.60 Å. At a charge of −1, it has 4 Te at 3.06 to 3.28 Å and 2 Pb at 3.28 to 3.67 Å, where Pb had 6 Te at 3.10 to 3.60 Å (of which 2 Te are now 3.92 to 4.13 Å away), and lies 0.9 Å off the site.", "The level (+1/−1) lies so near the valence-band top that the charge +1 may not be stable.", "The remaining notes are on the crystal's structure and ground state.", "Another structure of this formula, one from the Materials Project in space group R-3m, lies 53 meV per atom below the crystal."]}, "run_times": {"this_property": ["Our DFT code, r²SCAN DFPT permittivity and Born charges with their ground state (4 atoms, 196 k-points, 784-point k-mesh for the density and further k-points of its own for the field's response): 97 s on 4 vCPUs (AMD EPYC).", "Our DFT code, RPA@r²SCAN dielectric matrix at one q-point with its ground state (4 atoms, 4 k-points, 1,227 empty bands, 150 eV screening cutoff): 9 s on 16 vCPUs (AMD EPYC).", "Our DFT code, DD-RSH-CAM single point (4 atoms, 108 k-points): 32 s on 16 vCPUs (AMD EPYC).", "Our DFT code, DD-RSH-CAM's screened stand-in single point with band energies (4 atoms, 108 k-points, bands at 9 k-points): 76 s on 16 vCPUs (AMD EPYC).", "Our DFT code, r²SCAN single point, 2 runs (4 atoms): 5 s (75 k-points) and 8 s (338 k-points) on 4 vCPUs (AMD EPYC).", "Our DFT code, r²SCAN single point with band energies, 5 runs (4 atoms, 196 k-points): from 5 s (bands at 4 k-points) to 13 s (bands at 99 k-points) on 4 vCPUs (AMD EPYC), summing to 41 s.", "Our DFT code, HSE06 single point with band energies (4 atoms, 108 k-points, bands at 9 k-points): 86 s on 16 vCPUs (AMD EPYC).", "Our DFT code, r²SCAN DFPT Γ-point phonons, permittivity and Born charges with their ground state (4 atoms, 196 k-points, 784-point k-mesh for the density and further k-points of its own for the field's response): 44 s on 16 vCPUs (AMD EPYC).", "pydefect, finite-size charge corrections, 12 runs: 2 to 3 s each on 4 vCPUs, summing to 27 s.", "Our DFT code, DD-RSH-CAM single point of the perfect supercell for the step to the valence-band top (48 atoms, 1 k-point): 17 s on 16 vCPUs (Intel Xeon).", "Our DFT code, DD-RSH-CAM single point with band edges for the step to the valence-band top (4 atoms, 147 k-points): 9 s on 16 vCPUs (Intel Xeon).", "Its runs, timed or not, include those on the perfect crystal, and the semilocal search for the defect's structures."]}}